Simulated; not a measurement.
{"formula": "CeO2", "space_group": "Fm-3m", "property": "the optical frequencies, with the atoms that move in each", "method": {"name": "lattice dynamics at Γ, starting from the crystal as relaxed in r²SCAN+rVV10", "program": "our DFT code", "run_in": "r²SCAN+rVV10", "as_run": ["Our DFT code calculated the vibrations at Γ from displacements in r²SCAN+rVV10, for the relaxed crystal."], "in_general": "The harmonic frequencies at the zone centre of the primitive cell are calculated in the ground state's own method and magnetic order, for a metal or an insulator. They leave out the longitudinal shift, anharmonicity and the rest of the zone, so they can't show that a crystal is stable. Against 15 or more crystals' measurements, r²SCAN's and HSE06's highest frequency was typically 2 or 3% off, more if soft. Our DFT code gives the force constants, or VASP the forces on displaced atoms, from which our own scripts take them. The scripts impose the crystal's symmetry and the acoustic sum rule, and find the modes."}, "notes": ["Our DFT code calculated the vibrations at Γ from displacements in r²SCAN+rVV10, for the relaxed crystal."], "values": {"lowest_optical_vibration_at_Γ_in_cm⁻¹": 276, "highest_vibration_at_Γ_without_the_longitudinal_shift_in_cm⁻¹": 442}, "structure": {"cell": {"a": 5.422}, "sites": [["Ce", "4a", 0, 0, 0], ["O", "8c", 0.25, 0.25, 0.25]], "relaxed_in": "r²SCAN+rVV10", "starting_structure": "a measured one from the Crystallography Open Database"}, "notes_on_the_results": {"notes": ["Optical vibrations at Γ in cm⁻¹, each with the element that has the largest share of its kinetic energy: 276 (×3, 81% O), 442 (×3, 100% O). In a polar crystal these are the transverse frequencies.", "Each element's frequency in cm⁻¹, if one of its atoms moved in every primitive cell, all in step, with the other atoms held, as a root mean square over sites and directions: Ce 119 and O 359. That leaves out the forces between an atom and its own copies, the nearest 3.8 Å away, so an atom that moved alone could be far faster. The root mean square of all the frequencies at Γ, with the three acoustic ones as zero, is 301 cm⁻¹."]}, "run_times": {"this_calculation": ["Our DFT code, r²SCAN+rVV10 finite-difference Γ-point phonons with their ground state (3 atoms, 7×7×7 k-mesh): 17 s on 4 vCPUs (Intel Xeon)."]}}